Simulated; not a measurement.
{"formula": "GaS", "space_group": "P6_3/mmc", "property": "relaxed structure and ground state", "method": {"name": "LDA", "program": "dft", "in_general": "The crystal is relaxed with density functional theory in a plane-wave PAW code, using LDA, the local density approximation, with spin. DFT starts from a learned potential's guess (PET-MAD or PET-OMat) where that lies near the starting structure, and from the starting structure too where the guess goes far. A few collinear magnetic orders are tried wherever a moment survives, and the relaxation keeps the starting symmetry unless such an order lowers it. All this is at 0 K, for perfectly ordered crystals, without zero-point energy, spin–orbit coupling, a Hubbard U or long-range dispersion forces.", "caveats": ["Its PAW files were made for PBE, and in tests two programs' LDA formation energies typically differed by 0.01 eV per atom, and by 0.02 in oxides."]}, "values": {"volume_Å3_per_atom": 20.63, "density_g_per_cm3": 4.1, "formation_energy_eV_per_atom": -0.671, "band_gap_eV": 1.37, "least_direct_gap_eV": 1.68, "magnetic_order": "none"}, "structure": {"cell": {"a": 3.536, "c": 15.238}, "sites": [["Ga", "4f", "1/3", "2/3", 0.1709], ["S", "4f", "1/3", "2/3", 0.6002]], "relaxed_in": "LDA", "starting_structure": "a measured one from the Crystallography Open Database", "before_relaxation": {"space_group": "P6_3/mmc", "cell": {"a": 3.585, "c": 15.5}, "sites": [["Ga", "4f", "1/3", "2/3", 0.17], ["S", "4f", "1/3", "2/3", 0.6]]}}, "measured": ["Measured at an unlisted temperature: a = 3.585 Å and c = 15.500 Å (Wyckoff, Crystal Structures, volume 1, 1963; COD 9008966). The relaxed volume is 4.4% smaller. In the measured cell, the relaxed fractional coordinates put every atom within 0.02 Å of its measured place."], "notes_on_the_results": {"notes": ["Relaxed GaS: space group P6_3/mmc, 8 atoms in the primitive cell, 20.63 Å³ per atom, 4.10 g/cm³", "Neighbours: Ga has 3 S at 2.31 Å and 1 Ga at 2.41 Å [GaS₃, with angles of 100°]. S has 3 Ga at 2.31 Å.", "The strongest bonds, judged by their lengths, form layers, and the shortest contact between those is S–S at 3.67 Å.", "Formation energy: −0.671 eV per atom, from α-Ga (space group Cmce) and orthorhombic S₈ (space group Fddd).", "Magnetism: no moments survive from a start with parallel spins.", "Band gap (LDA): 1.37 eV, indirect, from Γ to M. The least direct gap is 1.68 eV, at Γ."]}, "run_times": {"this_calculation": ["LDA single point (8 atoms, 98 k-points, spin-polarised): 6 s on 4 vCPUs (Intel Xeon).", "LDA relaxation, 2 runs (8 atoms): 15 s (98 k-points, 7 steps) and 17 s (363 k-points, 4 steps) on 4 vCPUs (Intel Xeon).", "LDA single point with band energies, 2 runs (8 atoms, 98 k-points): 3 s (bands at 8 k-points) and 5 s (bands at 53 k-points) on 4 vCPUs (Intel Xeon).", "Together these used 3.1 vCPU-minutes."]}}